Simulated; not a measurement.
{"formula": "BaZnS2", "space_group": "Pnma", "property": "band gap under pressure", "method": {"name": "r²SCAN+rVV10, from cells of slightly less and more volume with the shape and atoms relaxed, at 0 K", "program": "dft", "known_error": "In our tests of r²SCAN on nine mostly stiff crystals without moments, the gap's dE/d ln V was on average 1.0 eV from the measured one and its dE/dP 7 meV per GPa, though a soft crystal's error per GPa can be many times that."}, "notes": ["The remaining notes are on the crystal's structure and ground state.", "The gap in r²SCAN+rVV10 is typically 20 to 30% too narrow, by our tests."], "structure": {"cell": {"a": 7.008, "b": 4.023, "c": 13.862}, "sites": [["Ba", "4c", 0.2316, 0.25, 0.1272], ["Zn", "4c", 0.2569, 0.25, 0.8617], ["S", "4c", 0.0125, 0.25, 0.7454], ["S", "4c", 0.2553, 0.25, 0.4494]], "relaxed_in": "r²SCAN+rVV10", "starting_structure": "a calculated one from the Open Quantum Materials Database"}, "values": {"gap_slope_with_pressure_meV_per_GPa": -83.5, "gap_slope_with_log_volume_eV": 4.52, "least_direct_gap_slope_with_log_volume_eV": 4.52, "hydrostatic_bulk_modulus_GPa": 54.1}, "ground_state": {"method": "r²SCAN+rVV10", "program": "dft", "energy_above_hull_meV_per_atom": 27, "band_gap_eV": 2.18, "magnetic_order": "none"}, "notes_on_the_results": {"notes": ["With 2% less and more volume (steps of 0.02 in ln V), and the shape and atoms relaxed, the pressure changes by +1.13 and −1.03 GPa, which is a bulk modulus of 54.1 GPa. Each 1% of volume changes a by 0.55%, b by 0.25% and c by 0.20%.", "The r²SCAN+rVV10 gap changes by −96 meV when squeezed and by +85 meV when stretched, so dE/d ln V is 4.52 eV and dE/dP is −83.5 meV per GPa.", "The gap stays direct, so the least direct gap has nearly the same slope."]}, "run_times": {"this_property": ["r²SCAN+rVV10 relaxation in a fixed cell, 6 runs (16 atoms, 96 k-points): from 11 s (1 step) to 23 s (7 steps) on 16 vCPUs (AMD EPYC), summing to 1.9 min.", "r²SCAN+rVV10 single point with band energies, 3 runs (16 atoms, 24 k-points, bands at 39 k-points): 6 to 10 s each on 16 vCPUs (AMD EPYC), summing to 25 s.", "Together these used 37 vCPU-minutes."]}}